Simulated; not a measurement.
{"series": "Fluorite oxides with 2 Sc on cation sites and 2 P on cation sites, in a cell of 32 formula units, stress-free", "what_changes": "the host", "about": "These values are gathered from the members' own records, and the series may have further members that aren't given here. A pair of members is compared in the methods that have both. The methods disagree on it if two put it in opposite orders, each by more than any stated margin, and it's otherwise too close to tell if one is within that margin. Signs are counted likewise. A percentage is null where the mean size is within the margin. Agreement between methods doesn't show that they're right.", "quantities": [{"quantity": "the monoclinic (P2₁/c) phase's energy over the polar phase's, in meV per formula unit", "methods_and_checks": ["DFT, from structures that the learned potential PET-MAD proposed. Each semilocal functional has its own relaxations, and any other method is a single point on those of r²SCAN+rVV10. The nearest checks against measurements follow, for r²SCAN+rVV10. The tetragonal phase's energy over the monoclinic's at 0 K, against the heats of that change in hot HfO2 and ZrO2: 28% too high on 2 values (mark 30%); the change is 98% off. This missed our marks. Whether the dopants with which one lab found a high remanent polarisation (Y, La, Sr, Ba, Nd, Sm and Er) favour polar over monoclinic HfO2, at 6.25%, more than those with a low one (Al, Ga, In, Mg, Co and Ni): 42 of 42 pairs go the right way. This met our marks. The order within either group wasn't tested. Which way HfO2's phases move with more Y, Sr, Ba, Mg or Ce, against experiment: 5 of 6 go the right way. This met our marks. The wrong one is Mg's."], "members": [{"member": "Hf0.5Zr0.5O2", "note": "The polar phase isn't kept in r²SCAN.", "r²SCAN+rVV10": -46.8, "PBEsol": -58.4, "LDA": -41.2, "HSE06": -83.4}, {"member": "HfO2", "r²SCAN+rVV10": -57.9, "r²SCAN": -76.4, "PBEsol": -68.9, "LDA": -55.4, "HSE06": -88.2}], "agreement": {"margin": 2.0, "all methods": {"on_each_member's_sign": {"agree": 2, "disagree": 0}, "on_each_pair's_order": {"agree": 1, "disagree": 0}}, "PBEsol against r²SCAN+rVV10": {"on_each_member's_sign": {"agree": 2, "disagree": 0}, "on_each_pair's_order": {"agree": 1, "disagree": 0}, "mean_difference": -11.3, "mean_absolute_difference_as_percent_of_the_mean_size": 21.6, "mean_absolute_difference_in_changes_between_members_as_percent_of_their_mean_size": 5.4}, "LDA against r²SCAN+rVV10": {"on_each_member's_sign": {"agree": 2, "disagree": 0}, "on_each_pair's_order": {"agree": 1, "disagree": 0}, "mean_difference": 4.05, "mean_absolute_difference_as_percent_of_the_mean_size": 7.7, "mean_absolute_difference_in_changes_between_members_as_percent_of_their_mean_size": 27.9}, "HSE06 against r²SCAN+rVV10": {"on_each_member's_sign": {"agree": 2, "disagree": 0}, "on_each_pair's_order": {"agree": 1, "disagree": 0}, "mean_difference": -33.5, "mean_absolute_difference_as_percent_of_the_mean_size": 63.9, "mean_absolute_difference_in_changes_between_members_as_percent_of_their_mean_size": 56.8}}}, {"quantity": "the tetragonal (P4₂/nmc) phase's energy over the polar phase's, in meV per formula unit", "methods_and_checks": ["DFT, from structures that the learned potential PET-MAD proposed. Each semilocal functional has its own relaxations, and any other method is a single point on those of r²SCAN+rVV10. The nearest checks against measurements follow, for r²SCAN+rVV10. The tetragonal phase's energy over the monoclinic's at 0 K, against the heats of that change in hot HfO2 and ZrO2: 28% too high on 2 values (mark 30%); the change is 98% off. This missed our marks. Whether the dopants with which one lab found a high remanent polarisation (Y, La, Sr, Ba, Nd, Sm and Er) favour polar over monoclinic HfO2, at 6.25%, more than those with a low one (Al, Ga, In, Mg, Co and Ni): 42 of 42 pairs go the right way. This met our marks. The order within either group wasn't tested. Which way HfO2's phases move with more Y, Sr, Ba, Mg or Ce, against experiment: 5 of 6 go the right way. This met our marks. The wrong one is Mg's."], "members": [{"member": "Hf0.5Zr0.5O2", "note": "The polar phase isn't kept in r²SCAN. Its own record lists a doubt. The cell that is listed as tetragonal is so only on average. It has distorted with the cell's own period, and only 54% of the Hf and Zr that could have eight bonds keep them. An undistorted tetragonal phase would lie higher.", "r²SCAN+rVV10": -89.4, "PBEsol": -80.4, "LDA": -85.0, "HSE06": -92.6}, {"member": "HfO2", "note": "Its own record lists a doubt. The cell that is listed as tetragonal is so only on average. It has distorted with the cell's own period, and only 46% of the Hf and Zr that could have eight bonds keep them. An undistorted tetragonal phase would lie higher.", "r²SCAN+rVV10": -84.7, "r²SCAN": -81.8, "PBEsol": -75.1, "LDA": -80.1, "HSE06": -85.0}], "agreement": {"margin": 2.0, "all methods": {"on_each_member's_sign": {"agree": 2, "disagree": 0}, "on_each_pair's_order": {"agree": 1, "disagree": 0}}, "PBEsol against r²SCAN+rVV10": {"on_each_member's_sign": {"agree": 2, "disagree": 0}, "on_each_pair's_order": {"agree": 1, "disagree": 0}, "mean_difference": 9.3, "mean_absolute_difference_as_percent_of_the_mean_size": 10.7, "mean_absolute_difference_in_changes_between_members_as_percent_of_their_mean_size": 12.8}, "LDA against r²SCAN+rVV10": {"on_each_member's_sign": {"agree": 2, "disagree": 0}, "on_each_pair's_order": {"agree": 1, "disagree": 0}, "mean_difference": 4.5, "mean_absolute_difference_as_percent_of_the_mean_size": 5.2, "mean_absolute_difference_in_changes_between_members_as_percent_of_their_mean_size": 4.3}, "HSE06 against r²SCAN+rVV10": {"on_each_member's_sign": {"agree": 2, "disagree": 0}, "on_each_pair's_order": {"agree": 1, "disagree": 0}, "mean_difference": -1.75, "mean_absolute_difference_as_percent_of_the_mean_size": 2.0, "mean_absolute_difference_in_changes_between_members_as_percent_of_their_mean_size": 61.7}}}, {"quantity": "the polar phase's gap, in eV", "methods_and_checks": ["DFT, from structures that the learned potential PET-MAD proposed. Each semilocal functional has its own relaxations, and any other method is a single point on those of r²SCAN+rVV10. The gap counts a defect's level. The nearest checks against measurements follow. The HSE06 gap, against a film of Hf0.5Zr0.5O2: 6% too high on 1 value (mark 10%). This met our marks."], "members": [{"member": "Hf0.5Zr0.5O2", "note": "The polar phase isn't kept in r²SCAN.", "r²SCAN+rVV10": 4.25, "PBEsol": 3.69, "LDA": 3.71, "HSE06": 5.4}, {"member": "HfO2", "r²SCAN+rVV10": 4.75, "r²SCAN": 4.76, "PBEsol": 4.16, "LDA": 4.16, "HSE06": 5.93}], "agreement": {"margin": 0.03, "all methods": {"on_each_member's_sign": {"agree": 2, "disagree": 0}, "on_each_pair's_order": {"agree": 1, "disagree": 0}}, "PBEsol against r²SCAN+rVV10": {"on_each_member's_sign": {"agree": 2, "disagree": 0}, "on_each_pair's_order": {"agree": 1, "disagree": 0}, "mean_difference": -0.575, "mean_absolute_difference_as_percent_of_the_mean_size": 12.8, "mean_absolute_difference_in_changes_between_members_as_percent_of_their_mean_size": 6.0}, "LDA against r²SCAN+rVV10": {"on_each_member's_sign": {"agree": 2, "disagree": 0}, "on_each_pair's_order": {"agree": 1, "disagree": 0}, "mean_difference": -0.565, "mean_absolute_difference_as_percent_of_the_mean_size": 12.6, "mean_absolute_difference_in_changes_between_members_as_percent_of_their_mean_size": 10.0}, "HSE06 against r²SCAN+rVV10": {"on_each_member's_sign": {"agree": 2, "disagree": 0}, "on_each_pair's_order": {"agree": 1, "disagree": 0}, "mean_difference": 1.17, "mean_absolute_difference_as_percent_of_the_mean_size": 25.9, "mean_absolute_difference_in_changes_between_members_as_percent_of_their_mean_size": 6.0}}}]}